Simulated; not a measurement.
{"formula": "Ba3CaRe2N6", "space_group": "P-3m1", "property": "Bader charges", "method": {"name": "r²SCAN, with Bader's analysis of the density", "program": "our DFT code", "known_error": "In our tests on over 100 crystals, our DFT code's and VASP's mean charges of an element differed by 0.01 e in the median, and by about 0.3 e at most, in perchlorates, where our DFT code's match a calculation with all the electrons."}, "notes": ["A Bader charge is not an oxidation state: in a salt it's usually smaller, and in an alloy it also counts how the atoms share the space.", "Our own script averages the atoms' charges, and gives any maximum of the density on a bond between two like atoms of a non-metal or metalloid to those atoms.", "The values leave out spin–orbit coupling.", "The remaining notes are on the crystal's structure and ground state.", "The gap in r²SCAN is typically 20 to 30% too narrow, by our tests."], "structure": {"cell": {"a": 6.293, "c": 7.239}, "sites": [["Ba", "1a", 0, 0, 0], ["Ba", "2d", "1/3", "2/3", 0.292], ["Ca", "1b", 0, 0, 0.5], ["Re", "2d", "1/3", "2/3", 0.7604], ["N", "6i", 0.1725, 0.8275, 0.7163]], "relaxed_in": "r²SCAN", "starting_structure": "a calculated one from the Alexandria database"}, "values": {"mean_charges_e": {"Ba": 1.49, "Ca": 1.55, "Re": 1.35, "N": -1.46}, "mean_basin_volumes_Å3": {"Ba": 26.8, "Ca": 12.1, "Re": 23.0, "N": 18.3}}, "ground_state": {"method": "r²SCAN", "program": "our DFT code", "energy_above_hull_meV_per_atom": 0, "magnetic_order": "none"}, "run_times": {"this_property": ["Our DFT code, r²SCAN single point with Bader charges (12 atoms, 144 k-points): 17 s on 4 vCPUs (AMD EPYC)."]}}